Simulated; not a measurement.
{"formula": "MgBeS2", "space_group": "I-42d", "property": "surface energy and band edges", "of": {"face": "(1 0 1)", "termination": "half a plane of S, with Mg at 0.59 Å beneath it as cut"}, "method": {"name": "r²SCAN on a slab, with HSE06 for the band edges that are marked so", "program": "dft", "known_error": "In our tests on ten faces, ionisation energies were on average 0.4 eV off in HSE06 and 0.8 in r²SCAN, and up to 1.1 and 1.7 too low (MgO), and seven faces' affinities 0.3 and 0.4 eV off on average, and up to 0.9 and 1.2; the surface energy is untested."}, "notes": ["The cut leaves half of one plane on each side, and a face that ends in a whole plane can have very different values.", "The cut breaks 9.8 Mg–S (2.44 Å) and 3.3 Be–S (2.13 Å) bonds per nm², for the two new faces together.", "The slab is bare and stoichiometric. A learned potential (PET-OMat) chose its cut and starting positions, from which r²SCAN relaxed it, with its middle held. A reconstruction may have been missed.", "The remaining notes are on the crystal's structure and ground state.", "The gap in r²SCAN is typically 20 to 30% too narrow, by our tests."], "caution": "Some of these results are doubtful; see the notes after them.", "structure": {"cell": {"a": 5.361, "c": 10.105}, "sites": [["Mg", "4a", 0, 0, 0], ["Be", "4b", 0, 0, 0.5], ["S", "8d", 0.2986, 0.25, 0.125]], "relaxed_in": "r²SCAN", "starting_structure": "a calculated one from the Alexandria database", "slab": {"atoms": 80, "thickness_A": 23.7, "surface_cell": {"a": 5.36, "b": 11.44, "gamma": 90.0}}}, "values": {"surface_energy_J_per_m2": 0.78, "ionisation_energy_eV": 6.59, "electron_affinity_eV": 2.93, "ionisation_energy_hse06_eV": 6.97, "electron_affinity_hse06_eV": 2.79, "gap_at_face_eV": 3.66, "tensile_surface_stress_averaged_over_directions_N_per_m": 0.3, "outer_atoms_move_out_from_slab_middle_A": {"S": 0.16}}, "ground_state": {"method": "r²SCAN", "program": "dft", "energy_above_hull_meV_per_atom": 63, "magnetic_order": "none"}, "notes_on_the_results": {"notes": ["Relaxing moves Mg atoms by up to 2.3 Å, so the values are of a face that has rearranged, and may no longer end as it was cut."]}, "run_times": {"this_property": ["The learned potential PET-OMat, first guess at the structure, which DFT may not use (8 atoms): 8 s on 4 vCPUs (AMD EPYC).", "The learned potential PET-OMat, screening and relaxations of candidate slabs, 3 runs (at most 128 atoms): from 35 s (1 face) to 7.0 min (13 faces) on 16 vCPUs (AMD EPYC), summing to 8.5 min.", "r²SCAN relaxation in a fixed cell, 6 runs (cell with vacuum): from 9 s (24 atoms, 9 k-points, 4 steps) to 34 s (72 atoms, 6 k-points, 5 steps) on 16 vCPUs (AMD EPYC), summing to 2.2 min.", "r²SCAN single point, 6 runs: from 9 s (8 atoms, 112 k-points) to 33 s (48 atoms, 3 k-points, cell with vacuum) on 4 vCPUs (AMD EPYC), summing to 1.8 min.", "r²SCAN single point, 6 runs (cell with vacuum): from 15 s (48 atoms, 6 k-points) to 31 s (72 atoms, 8 k-points) on 16 vCPUs (AMD EPYC), summing to 2.2 min.", "r²SCAN single point with band energies, 3 runs (cell with vacuum): from 38 s (40 atoms, 16 k-points, bands at 20 k-points) to 92 s (80 atoms, 8 k-points, bands at 18 k-points) on 16 vCPUs (AMD EPYC), summing to 3.6 min.", "r²SCAN single point with band energies, 2 runs (8 atoms, bands at 1 k-point): 5 s (32 k-points) and 6 s (75 k-points) on 4 vCPUs (AMD EPYC).", "HSE06 single point (8 atoms, 32 k-points): 7 s on 16 vCPUs (AMD EPYC).", "HSE06 single point, 3 runs (cell with vacuum): from 20 s (24 atoms, 4 k-points) to 79 s (48 atoms, 6 k-points) on 16 vCPUs (AMD EPYC), summing to 2.7 min.", "Together these used 5.3 vCPU-hours.", "These runs were for 3 cuts of its faces together."]}}